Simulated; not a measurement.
{"formula": "NH4Ni(HCO2)Cl2", "space_group": "C2/c", "property": "phonon spectrum", "method": {"name": "harmonic phonons by finite displacements in r²SCAN+U+rVV10", "program": "The DFT code for the forces and phonopy 4.13 for the interpolation, with our own scripts for the force constants and sums", "known_error": "In our tests of r²SCAN on magnetic insulators, mostly with a U, the highest optical frequency at Γ, without any longitudinal shift, was typically 1% from the measured one and at worst 35% (17 crystals), and the entropy, which lacks the spins' part, up to 22% too low (4)."}, "notes": ["The force constants are from frozen waves at 6 distinct wavevectors, on a superlattice that is at least 13 Å across.", "The LO–TO splitting is from Born charges and ε∞ found by perturbation theory with PBEsol+U, on the crystal as relaxed in PBEsol+U, with a U of 6.2 eV on Ni, so the longitudinal modes and the highest frequency are less sure than the rest.", "The optical frequencies at Γ are without the shift of the longitudinal modes.", "The sums over the modes are given whether or not the crystal survives to each temperature, and leave out anharmonicity, thermal expansion and the spins' part.", "An instability between the calculated wavevectors could be missed, as could a weak one to a uniform strain.", "The Debye temperature is that of a Debye spectrum with the same mean frequency, and can lie far from the usual one, which rests on the sound waves.", "The dispersion's lines are in the reciprocal axes of the conventional cell, and run from Γ up to the wave that doubles the primitive cell. A point with * is interpolated, which is least sure for the lowest branches, and can make a real mode imaginary. At ζ = 0 the longitudinal modes have their shift for that direction.", "Wavevectors q are in the reciprocal axes of the conventional cell. After ≡ comes the shortest equivalent one.", "The remaining notes are on the crystal's structure and ground state.", "In our tests on oxides of divalent Mn or Ni, the gap in r²SCAN with a U was mostly too narrow, by up to 1.8 eV.", "r²SCAN+U+rVV10 can choose the wrong magnetic order, or give one to a crystal that really has none."], "caution": "Some of these results are doubtful; see the notes after them.", "values": {"has_imaginary_modes": null, "highest_frequency_cm-1": 3431, "optical_frequencies_at_gamma_cm-1": [16, 100, 108, 112, 118, 132, 139, 140, 150, 158, 164, 166, 175, 179, 183, 192, 196, 200, 208, 209, 217, 223, 241, 245, 246, 249, 260, 291, 291, 303, 308, 320, 329, 331, 345, 348, 371, 503, 504, 781, 788, 1044, 1044, 1373, 1375, 1418, 1427, 1433, 1443, 1486, 1486, 1487, 1496, 1583, 1596, 1698, 1702, 1749, 1749, 3033, 3033, 3097, 3098, 3111, 3121, 3373, 3375, 3403, 3406], "highest_longitudinal_frequency_at_gamma_cm-1": 3431, "frequencies_at_zone_boundary_cm-1": {"q = (1/2, 1/2, 0)": [24, 38, 55, 74, 94, 112, 116, 122, 132, 134, 141, 150, 154, 155, 157, 167, 177, 181, 188, 196, 206, 208, 214, 220, 225, 238, 247, 247, 264, 268, 292, 296, 299, 319, 324, 329, 336, 347, 356, 372, 503, 504, 782, 789, 1044, 1045, 1375, 1376, 1421, 1427, 1435, 1439, 1483, 1488, 1493, 1494, 1584, 1597, 1697, 1703, 1747, 1748, 3033, 3033, 3097, 3097, 3117, 3120, 3375, 3377, 3403, 3417], "q = (1, 0, 0) ≡ (0, 1, 0)": [35, 49, 65, 89, 104, 117, 118, 124, 127, 127, 140, 150, 150, 154, 156, 157, 165, 176, 184, 193, 209, 211, 219, 221, 237, 238, 242, 245, 263, 269, 279, 301, 303, 318, 327, 330, 336, 348, 356, 371, 503, 504, 787, 788, 1044, 1045, 1375, 1381, 1421, 1424, 1434, 1437, 1487, 1488, 1496, 1500, 1584, 1596, 1692, 1706, 1746, 1751, 3033, 3033, 3097, 3097, 3110, 3138, 3379, 3384, 3403, 3406], "q = (1/2, 1/2, 1/2)": [45, 64, 74, 79, 88, 89, 115, 123, 131, 132, 153, 156, 160, 161, 166, 171, 182, 189, 196, 198, 208, 209, 210, 218, 240, 242, 251, 252, 260, 264, 293, 302, 304, 309, 314, 315, 328, 329, 389, 391, 489, 492, 785, 786, 1044, 1044, 1372, 1372, 1431, 1433, 1434, 1442, 1483, 1486, 1495, 1497, 1594, 1614, 1702, 1706, 1747, 1748, 3032, 3033, 3102, 3106, 3124, 3129, 3374, 3374, 3407, 3407], "q = (0, 0, 1/2)": [52, 52, 67, 67, 73, 73, 126, 126, 139, 139, 161, 161, 165, 165, 169, 169, 176, 176, 195, 195, 202, 202, 223, 223, 233, 233, 251, 251, 275, 275, 286, 286, 312, 312, 316, 316, 330, 330, 387, 387, 491, 491, 785, 785, 1044, 1044, 1372, 1372, 1430, 1430, 1441, 1441, 1485, 1485, 1493, 1493, 1614, 1614, 1704, 1704, 1749, 1749, 3033, 3033, 3103, 3103, 3135, 3135, 3373, 3373, 3404, 3404], "q = (1, 0, 1/2) ≡ (0, 1, 1/2)": [66, 66, 83, 83, 96, 96, 119, 119, 128, 128, 136, 136, 153, 153, 170, 170, 189, 189, 202, 202, 212, 212, 218, 218, 233, 233, 249, 249, 260, 260, 300, 300, 308, 308, 318, 318, 326, 326, 390, 390, 491, 491, 786, 786, 1044, 1044, 1372, 1372, 1434, 1434, 1436, 1436, 1489, 1489, 1494, 1494, 1603, 1603, 1699, 1699, 1748, 1748, 3033, 3033, 3103, 3103, 3126, 3126, 3377, 3377, 3404, 3404]}, "dispersion_cm-1": {"(ζ, 0, 0)": {"ζ = 0": [0, 0, 0, 16, 100, 108, 112, 123, 132, 140, 150, 150, 158, 166, 170, 175, 179, 183, 192, 196, 200, 208, 209, 218, 223, 241, 245, 248, 259, 260, 291, 296, 303, 308, 329, 331, 345, 345, 348, 372, 504, 504, 781, 787, 1044, 1045, 1373, 1375, 1419, 1427, 1434, 1443, 1486, 1487, 1489, 1496, 1584, 1596, 1698, 1702, 1749, 1749, 3033, 3033, 3097, 3098, 3111, 3121, 3373, 3375, 3403, 3429], "ζ = 1/2*": [36, 46, 52, 58, 96, 109, 122, 123, 132, 137, 138, 140, 149, 158, 170, 170, 170, 180, 185, 195, 207, 210, 217, 219, 226, 238, 246, 249, 263, 264, 292, 294, 307, 307, 332, 332, 338, 346, 353, 372, 503, 504, 783, 787, 1044, 1045, 1375, 1376, 1421, 1427, 1435, 1438, 1483, 1488, 1493, 1493, 1584, 1597, 1698, 1702, 1747, 1749, 3033, 3033, 3096, 3098, 3115, 3121, 3376, 3376, 3403, 3418], "ζ = 1": [35, 49, 65, 89, 104, 117, 118, 124, 127, 127, 140, 150, 150, 154, 156, 157, 165, 176, 184, 193, 209, 211, 219, 221, 237, 238, 242, 245, 263, 269, 279, 301, 303, 318, 327, 330, 336, 348, 356, 371, 503, 504, 787, 788, 1044, 1045, 1375, 1381, 1421, 1424, 1434, 1437, 1487, 1488, 1496, 1500, 1584, 1596, 1692, 1706, 1746, 1751, 3033, 3033, 3097, 3097, 3110, 3138, 3379, 3384, 3403, 3406]}, "(0, ζ, 0)": {"ζ = 0": [0, 0, 0, 16, 101, 108, 112, 118, 132, 139, 140, 150, 158, 164, 166, 179, 183, 183, 192, 199, 200, 209, 217, 223, 226, 245, 245, 246, 249, 266, 291, 291, 303, 308, 320, 331, 335, 345, 364, 371, 503, 504, 781, 793, 1044, 1044, 1373, 1382, 1418, 1427, 1433, 1443, 1486, 1487, 1496, 1496, 1583, 1596, 1698, 1702, 1749, 1749, 3033, 3033, 3097, 3098, 3111, 3144, 3373, 3396, 3403, 3406], "ζ = 1/2*": [24, 32, 48, 62, 101, 106, 115, 122, 131, 136, 146, 150, 154, 158, 161, 167, 167, 184, 190, 193, 204, 210, 218, 220, 231, 240, 243, 248, 256, 267, 282, 299, 307, 314, 322, 329, 337, 346, 359, 371, 503, 505, 783, 792, 1044, 1045, 1374, 1381, 1419, 1426, 1434, 1440, 1486, 1488, 1496, 1498, 1584, 1596, 1694, 1705, 1748, 1750, 3033, 3033, 3097, 3098, 3111, 3141, 3375, 3391, 3403, 3406], "ζ = 1": [35, 49, 65, 89, 104, 117, 118, 124, 127, 127, 140, 150, 150, 154, 156, 157, 165, 176, 184, 193, 209, 211, 219, 221, 237, 238, 242, 245, 263, 269, 279, 301, 303, 318, 327, 330, 336, 348, 356, 371, 503, 504, 787, 788, 1044, 1045, 1375, 1381, 1421, 1424, 1434, 1437, 1487, 1488, 1496, 1500, 1584, 1596, 1692, 1706, 1746, 1751, 3033, 3033, 3097, 3097, 3110, 3138, 3379, 3384, 3403, 3406]}, "(0, 0, ζ)": {"ζ = 0": [0, 0, 0, 16, 100, 108, 112, 118, 132, 140, 142, 150, 158, 166, 167, 175, 179, 183, 192, 196, 200, 208, 209, 223, 229, 241, 245, 246, 260, 282, 291, 291, 303, 308, 329, 331, 344, 345, 348, 377, 503, 504, 781, 787, 1044, 1044, 1373, 1375, 1418, 1427, 1437, 1443, 1486, 1487, 1490, 1496, 1596, 1638, 1698, 1702, 1749, 1749, 3033, 3033, 3098, 3111, 3121, 3142, 3373, 3375, 3403, 3406], "ζ = 1/4*": [26, 31, 38, 78, 86, 92, 102, 126, 135, 141, 149, 156, 162, 169, 170, 173, 175, 182, 182, 201, 204, 210, 213, 221, 233, 239, 246, 248, 263, 282, 287, 289, 305, 308, 325, 330, 331, 337, 372, 381, 497, 498, 782, 787, 1044, 1044, 1372, 1373, 1424, 1429, 1437, 1444, 1485, 1486, 1491, 1496, 1600, 1631, 1701, 1703, 1749, 1749, 3033, 3033, 3101, 3108, 3124, 3142, 3373, 3374, 3403, 3406], "ζ = 1/2": [52, 52, 67, 67, 73, 73, 126, 126, 139, 139, 161, 161, 165, 165, 169, 169, 176, 176, 195, 195, 202, 202, 223, 223, 233, 233, 251, 251, 275, 275, 286, 286, 312, 312, 316, 316, 330, 330, 387, 387, 491, 491, 785, 785, 1044, 1044, 1372, 1372, 1430, 1430, 1441, 1441, 1485, 1485, 1493, 1493, 1614, 1614, 1704, 1704, 1749, 1749, 3033, 3033, 3103, 3103, 3135, 3135, 3373, 3373, 3404, 3404]}}, "density_of_states": {"bin_width_cm-1": 200, "percent_of_modes": [27, 28, 3, 3, 0, 3, 3, 13, 7, 0, 0, 0, 0, 0, 0, 8, 3, 3]}, "mean_frequency_cm-1": 965, "mean_frequency_by_element_cm-1": {"N": 617, "H": 1704, "Ni": 187, "C": 916, "O": 498, "Cl": 175}, "debye_temperature_of_the_mean_frequency_K": 1852, "widest_gap_cm-1": 1281, "branch_groups": [{"branches": 40, "range_cm-1": [0, 391], "kinetic_energy_percent": {"Cl": 30, "O": 21, "H": 16, "Ni": 15, "N": 12}}, {"branches": 2, "range_cm-1": [489, 505], "kinetic_energy_percent": {"H": 92}}, {"branches": 2, "range_cm-1": [781, 793], "kinetic_energy_percent": {"O": 77, "C": 21}}, {"branches": 2, "range_cm-1": [1044, 1046], "kinetic_energy_percent": {"H": 57, "C": 38}}, {"branches": 2, "range_cm-1": [1372, 1382], "kinetic_energy_percent": {"O": 53, "C": 38}}, {"branches": 4, "range_cm-1": [1418, 1444], "kinetic_energy_percent": {"H": 85}}, {"branches": 4, "range_cm-1": [1482, 1500], "kinetic_energy_percent": {"H": 87, "N": 12}}, {"branches": 2, "range_cm-1": [1583, 1638], "kinetic_energy_percent": {"C": 67, "O": 23}}, {"branches": 2, "range_cm-1": [1692, 1707], "kinetic_energy_percent": {"H": 99}}, {"branches": 2, "range_cm-1": [1746, 1751], "kinetic_energy_percent": {"H": 100}}, {"branches": 2, "range_cm-1": [3032, 3033], "kinetic_energy_percent": {"H": 92}}, {"branches": 4, "range_cm-1": [3096, 3144], "kinetic_energy_percent": {"H": 93}}, {"branches": 2, "range_cm-1": [3373, 3396], "kinetic_energy_percent": {"H": 95}}, {"branches": 2, "range_cm-1": [3403, 3431], "kinetic_energy_percent": {"H": 92}}], "zero_point_energy_meV_per_atom": 179.5, "vibrational_free_energy_meV_per_atom": {"50 K": 179, "100 K": 178, "200 K": 169, "298 K": 154, "600 K": 84, "1000 K": -51}, "vibrational_entropy_J_per_K_mol_atoms": {"50 K": 1.5, "100 K": 5.0, "200 K": 11.7, "298 K": 16.7, "600 K": 27.4, "1000 K": 37.0}, "isochoric_heat_capacity_J_per_K_mol_atoms": {"50 K": 2.9, "100 K": 7.3, "200 K": 11.7, "298 K": 13.6, "600 K": 17.2, "1000 K": 20.1}, "isochoric_specific_heat_at_298_K_J_per_g_K": 0.848, "mean_on_site_force_constant_N_per_m": {"N": 1019, "H": 248, "Ni": 152, "C": 925, "O": 435, "Cl": 74}, "rms_displacement_along_one_axis_at_298_K_Å": null, "rms_displacement_along_one_axis_at_0_K_Å": null, "rms_displacement_by_axis_at_298_K_Å": null}, "structure": {"cell": {"a": 7.483, "b": 11.311, "c": 6.734, "beta": 107.79}, "sites": [["N", "4e", 0, 0.3217, 0.25], ["H", "4e", 0, 0.6798, 0.25], ["H", "8f", 0.0171, 0.2688, 0.3805], ["H", "8f", 0.1139, 0.3756, 0.269], ["Ni", "4a", 0, 0, 0], ["C", "4e", 0, 0.7769, 0.25], ["O", "8f", 0.0099, 0.1736, 0.5863], ["Cl", "8f", 0.2328, 0.0431, 0.3285]], "relaxed_in": "r²SCAN+U+rVV10 (U = 2.4 eV on Ni)", "starting_structure": "a calculated one from the Materials Project"}, "ground_state": {"method": "r²SCAN+U+rVV10", "program": "dft", "energy_above_hull_meV_per_atom": 50, "magnetic_order": "ferromagnetic", "kind_of_order_is_decided_in_this_method": false}, "notes_on_the_results": {"notes": ["The mode of 16 cm⁻¹ at Γ is within the calculation's noise of zero, and so might be imaginary.", "The zone's boundary is listed only where a wave doubles the cell. The softest mode there has 36% of its kinetic energy on Cl, 33% on Ni and 18% on O.", "A mode at Γ or on the zone's boundary is too soft, beside the calculation's noise, to be sure of its frequency or that it's real, so the displacements are unsettled and may be far off, and the sums at 50 to 200 K are less sure than the rest.", "The forces are those of its calculated ferromagnetic order at 0 K.", "The remaining notes are on the crystal's structure and ground state.", "The magnetic order is undecided, since the lowest states are too close to rank with confidence.", "The gap depends on the order: in r²SCAN+U+rVV10 and on the same k-points, another state, with opposed spins and no net moment, has a gap that is 0.24 eV wider."]}, "run_times": {"this_property": ["r²SCAN+U+rVV10 single point, 175 runs (spin-polarised): from 11 s (24 atoms, 4×4×4 k-mesh) to 50 s (48 atoms, 32 k-points) on 16 vCPUs, summing to 86 min.", "PBEsol+U single point (24 atoms, 36 k-points, spin-polarised): 10 s on 4 vCPUs (AMD EPYC).", "PBEsol+U relaxation, 3 runs (24 atoms, spin-polarised): from 7 s (36 k-points, 2 steps) to 17 s (144 k-points, 2 steps) on 16 vCPUs (AMD EPYC), summing to 41 s.", "PBEsol+U single point with band energies, 2 runs (24 atoms, 144 k-points, spin-polarised): 13 s (bands at 27 k-points) and 21 s (bands at 84 k-points) on 16 vCPUs (AMD EPYC).", "PBEsol+U DFPT permittivity and Born charges with their ground state (24 atoms, 36 k-points, further k-points of its own for the field's response, spin-polarised): 28 s on 16 vCPUs (AMD EPYC).", "phonopy, phonon spectrum and thermal properties from given force constants (24 atoms): 7 s on 4 vCPUs (AMD EPYC).", "phonopy, phonon density of states from given force constants (24 atoms): 4 s on 4 vCPUs (AMD EPYC).", "phonopy, phonon dispersion from given force constants (24 atoms): 1 s on 4 vCPUs (AMD EPYC).", "Together these used 23 vCPU-hours."]}}